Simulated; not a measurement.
{"formula": "Zr5In3Ga", "space_group": "P6_3/mcm", "property": "orbital make-up of the electronic states", "method": {"name": "r²SCAN, with Löwdin's projections of the states", "program": "our DFT code", "known_error": "In our tests on 61 crystals, our DFT code and VASP agreed within 0.05 eV on a centre and 1 point on a share nine times in ten, but another choice of orbitals often changes a share by 10 to 60% of itself, and typically moves a centre by 0.1 eV, or by 0.3 for an early metal's d and 0.7 for a metal's p."}, "notes": ["Our DFT code projects the states on free atoms' orbitals, made orthogonal by Löwdin's method, and our own script averages over energy, so counts and shares are approximate.", "A shell's centre is the mean energy of the middle 80% of its filled states, over all its element's atoms, and its marks are the means around their 10% and 90% points. Its count includes its share of the bonds, so a formally empty shell has one too.", "Energies are from the Fermi level, and states are counted down to −17 eV. A shell may have gaps between its marks, so its centre is a mean and needn't be a level. Weight in a distant band can pull a mark far out, and the centre too.", "Densities of states are of both spins, and are converged to about 5%, except beside narrow peaks and in dips. Those at the Fermi level are averaged over about 0.1 eV, so beside a steep edge they take in its tail.", "The rest of the states lies in shells that aren't named, such as most elements' outer s, or in no orbital, as between the atoms. Most metals' empty p shells aren't projected on, so their neighbours' counts and shares take in part of that weight.", "These states are calculated without spin–orbit coupling, which would split In 5p."], "caution": "The crystal's structure or ground state is in some doubt; see the notes after the results.", "values": {"filled_shells": {"Zr 4d": {"electrons_per_atom": 3.0, "centre_eV": -1.4, "lower_mark_eV": -4.6, "upper_mark_eV": -0.2}, "In 5s": {"electrons_per_atom": 1.1, "centre_eV": -5.68, "lower_mark_eV": -7.0, "upper_mark_eV": -3.1}, "In 5p": {"electrons_per_atom": 2.4, "centre_eV": -1.85, "lower_mark_eV": -4.6, "upper_mark_eV": -0.5}, "Ga 4s": {"electrons_per_atom": 1.1, "centre_eV": -6.42, "lower_mark_eV": -8.3, "upper_mark_eV": -3.5}, "Ga 4p": {"electrons_per_atom": 2.2, "centre_eV": -2.43, "lower_mark_eV": -6.2, "upper_mark_eV": -0.8}}, "states_at_the_fermi_level_per_eV_per_atom": 0.7, "mean_states_per_eV_per_atom_in_ranges_from_the_fermi_level": {"−1.5 to 0 eV": 1.04, "−0.3 to 0 eV": 0.94, "0 to 0.3 eV": 0.65, "0 to 1.5 eV": 0.54}, "shares_at_the_fermi_level_percent": {"Zr 4d": 75, "In 5p": 17, "Ga 4p": 2, "In 5s": 1, "the rest": 5}, "states_at_the_fermi_level_per_eV_per_atom_of_its_element": {"Zr 4d": 0.94, "In 5s": 0.021, "In 5p": 0.36, "Ga 4s": 0.006, "Ga 4p": 0.15}}, "structure": {"cell": {"a": 8.745, "c": 5.91}, "sites": [["Zr", "4d", "1/3", "2/3", 0], ["Zr", "6g", 0.2623, 0, 0.25], ["In", "6g", 0.6143, 0, 0.25], ["Ga", "2b", 0, 0, 0]], "relaxed_in": "r²SCAN", "starting_structure": "a calculated one from the Open Quantum Materials Database"}, "ground_state": {"method": "r²SCAN", "program": "our DFT code", "energy_above_hull_meV_per_atom": 0, "magnetic_order": "antiferromagnetic"}, "notes_on_the_results": {"notes": ["Within 1.5 eV of the Fermi level the density of states, per eV and atom and averaged over about 0.1 eV, is highest (1.35) at −1.30 eV. It stays above half of that from −1.83 to +0.03 eV, which reaches beyond those 1.5 eV. Within 1.5 eV of the Fermi level it is lowest (0.32) at +1.10 eV.", "The remaining notes are on the crystal's structure and ground state.", "Only some starts reach its moments, and DFT often gives such a metal moments that the real one lacks, so this one's may not be real.", "In its magnetic order, a distortion shifts atoms by up to 0.01 Å, which is averaged out in the structure that is given."]}, "run_times": {"this_property": ["Our DFT code, r²SCAN single point with density of states (36 atoms, 75 k-points, 486-point k-mesh for the density of states, spin-polarised): 6.5 min on 16 vCPUs (AMD EPYC)."]}}